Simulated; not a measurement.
{"formula": "KB3O5", "space_group": "P2_1/c", "property": "relaxed structure and ground state", "method": {"name": "r²SCAN", "program": "VASP 6.6.1", "in_general": "The crystal is relaxed with density functional theory in VASP, a plane-wave PAW code, using r²SCAN, a meta-GGA functional, with spin. DFT starts from a learned potential's guess (PET-MAD or PET-OMat) where that lies near the starting structure, and from the starting structure too where the guess goes far. A few collinear magnetic orders are tried wherever a moment survives, and the relaxation keeps the starting symmetry unless such an order lowers it. All this is at 0 K, for perfectly ordered crystals, without zero-point energy, spin–orbit coupling, a Hubbard U or long-range dispersion forces. VASP gives the energies, forces and stresses, and our own optimiser moves the atoms and the cell, with the stress corrected for the finite cutoff."}, "values": {"volume_Å3_per_atom": 12.04, "density_g_per_cm3": 2.32, "formation_energy_eV_per_atom": -2.581, "cohesive_energy_eV_per_atom": 6.29, "band_gap_eV": 5.89, "least_direct_gap_eV": 5.89, "magnetic_order": "none"}, "structure": {"cell": {"a": 9.305, "b": 6.645, "c": 21.099, "beta": 94.43}, "sites": [["K", "4e", 0.0689, 0.0466, 0.2622], ["K", "4e", 0.2324, 0.6962, 0.5373], ["K", "4e", 0.4021, 0.6877, 0.383], ["B", "4e", 0.0172, 0.2023, 0.112], ["B", "4e", 0.1049, 0.1417, 0.9002], ["B", "4e", 0.1474, 0.0041, 0.4212], ["B", "4e", 0.2016, 0.0739, 0.6672], ["B", "4e", 0.2583, 0.2408, 0.5714], ["B", "4e", 0.3314, 0.2491, 0.9636], ["B", "4e", 0.3534, 0.7034, 0.216], ["B", "4e", 0.4162, 0.0165, 0.2793], ["B", "4e", 0.4859, 0.2156, 0.3721], ["O", "4e", 0.0175, 0.0039, 0.8693], ["O", "4e", 0.0615, 0.1566, 0.3932], ["O", "4e", 0.0816, 0.1924, 0.669], ["O", "4e", 0.1132, 0.6932, 0.9135], ["O", "4e", 0.1211, 0.1902, 0.0628], ["O", "4e", 0.2208, 0.9195, 0.7084], ["O", "4e", 0.2296, 0.096, 0.9344], ["O", "4e", 0.2701, 0.0467, 0.4576], ["O", "4e", 0.3008, 0.1183, 0.623], ["O", "4e", 0.3222, 0.8709, 0.2577], ["O", "4e", 0.3611, 0.2086, 0.0316], ["O", "4e", 0.3829, 0.0997, 0.3373], ["O", "4e", 0.3933, 0.7228, 0.6542], ["O", "4e", 0.4661, 0.2292, 0.9327], ["O", "4e", 0.4671, 0.5777, 0.2492]], "relaxed_in": "r²SCAN", "starting_structure": "one from the Crystallography Open Database (Filatov et al., 2004), in which we moved two misplaced O atoms to complete its borate groups", "before_relaxation": {"space_group": "P2_1/c", "cell": {"a": 9.319, "b": 6.648, "c": 21.094, "beta": 94.38}, "sites": [["K", "4e", 0.0681, 0.0364, 0.2601], ["K", "4e", 0.2305, 0.6987, 0.5378], ["K", "4e", 0.4034, 0.6857, 0.3836], ["B", "4e", 0.0176, 0.2026, 0.112], ["B", "4e", 0.106, 0.1423, 0.9003], ["B", "4e", 0.1471, 0.0038, 0.4208], ["B", "4e", 0.2006, 0.0729, 0.6672], ["B", "4e", 0.255, 0.2394, 0.5708], ["B", "4e", 0.3315, 0.2496, 0.9634], ["B", "4e", 0.3526, 0.7031, 0.2159], ["B", "4e", 0.4161, 0.0157, 0.279], ["B", "4e", 0.4854, 0.2147, 0.3722], ["O", "4e", 0.0178, 0.0047, 0.8698], ["O", "4e", 0.0616, 0.157, 0.3927], ["O", "4e", 0.0824, 0.194, 0.6693], ["O", "4e", 0.1127, 0.6931, 0.9129], ["O", "4e", 0.1206, 0.1919, 0.0627], ["O", "4e", 0.2214, 0.916, 0.7075], ["O", "4e", 0.2298, 0.0962, 0.9343], ["O", "4e", 0.2695, 0.0461, 0.4576], ["O", "4e", 0.2992, 0.1155, 0.6224], ["O", "4e", 0.3292, 0.8743, 0.2507], ["O", "4e", 0.36, 0.2093, 0.0316], ["O", "4e", 0.3835, 0.098, 0.3376], ["O", "4e", 0.3934, 0.7232, 0.6542], ["O", "4e", 0.4656, 0.2299, 0.9328], ["O", "4e", 0.4668, 0.5771, 0.2489]]}}, "notes_on_the_results": {"notes": ["Relaxed KB₃O₅: space group P2_1/c, 108 atoms in the primitive cell, 12.04 Å³ per atom, 2.32 g/cm³", "Neighbours: K1 has 7 O (6 at 2.63 to 2.86 and 1 at 3.23 Å) [2 more O at 3.56 to 3.62 Å]. K2 has 10 O (7 at 2.79 to 2.95 and 3 at 3.35 to 3.41 Å) [1 more O at 3.77 Å]. K3 has 10 O at 2.74 to 3.45 Å [1 more O at 3.79 Å]. B1, B6 and B7 have 4 O at 1.46 to 1.49 Å. B2, B3, B4, B5, B8 and B9 have 3 O at 1.34 to 1.40 Å. O1, O2 and O13 have 2 B at 1.36 to 1.47 Å (120 to 129° apart) and 2 K (1 at 2.79 to 2.86 and 1 at 3.35 to 3.45 Å). O3, O4 and O7 have 2 B at 1.35 to 1.49 Å (122 to 133° apart) and 2 K at 2.63 to 2.92 Å. O5, O6 and O15 have 2 B at 1.34 to 1.48 Å (122 to 124° apart) and 1 K at 2.82 to 3.02 Å. O8, O9 and O12 have 2 B at 1.36 to 1.47 Å (119 to 123° apart) and 2 K at 2.90 to 3.37 Å. O10, O11 and O14 have 2 B at 1.36 to 1.46 Å (118 to 126° apart) and 2 K at 2.64 to 3.01 Å. The shortest K–B distance is 3.10 Å and K–K 3.58 Å.", "DFT ends in this structure both from the starting structure and from a learned potential's guess.", "Formation energy: −2.581 eV per atom, from bcc K (space group Im-3m), α-rhombohedral B (space group R-3m) and O₂ molecules.", "Cohesive energy: 6.29 eV per atom, from free atoms. The elements' own are K 0.85, B 6.16, O 2.81.", "Magnetism: no moments survive from a start with parallel spins.", "Band gap (r²SCAN): 5.89 eV, direct, at Γ."]}, "run_times": {"this_calculation": ["The learned potential PET-MAD, first guess at the structure, which DFT may not use (108 atoms): 45 s on 4 vCPUs (AMD EPYC).", "VASP, r²SCAN single point, 3 runs (108 atoms): from 30 min (6 k-points, spin-polarised, light settings) to 36 min (18 k-points) on 16 vCPUs (Intel Xeon), summing to 99 min.", "The learned potential PET-OMat, finite-difference Hessian to precondition DFT's relaxation, 2 runs (108 atoms): 83 s to 1.8 min each on 4 vCPUs (AMD EPYC).", "VASP, r²SCAN relaxation, 2 runs (108 atoms): 45 min (6 k-points, 3 steps) and 80 min (4 k-points, 7 steps) on 16 vCPUs.", "VASP, r²SCAN single point with band energies (108 atoms, 8 k-points, bands at 59 k-points): 2.9 h on 16 vCPUs (Intel Xeon).", "Together these used 106 vCPU-hours."]}}